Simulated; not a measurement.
{"formula": "Rb2Cr2NpS6", "space_group": "C2/m", "property": "Mössbauer parameters", "of": {"nucleus": "237Np"}, "method": {"name": "r²SCAN", "program": "dft", "known_error": "In our tests its isomer shifts missed 6 measured ones by 6 mm/s on average, of a range of 92."}, "notes": ["The parameters are for atoms at rest. They are calculated with harder PAW data than usual. Velocities are for the γ ray of 59.54 keV. The coupling is eQVzz, for the ground level's tabulated quadrupole moment Q of +3886 mb (Stone, IAEA, INDC(NDS)-0833, 2021).", "The isomer shift is against NpAl₂, from the density at the nucleus by a straight line that is fitted to the measured shifts of 6 sites. So few sites, of which only one is in a metal, make the known error itself unsure. The one of Np(VI) was missed by 16 mm/s when it was left out of the fit. We haven't compared this nucleus's calculated couplings with measured ones.", "Spin–orbit coupling is left out, which can move the gradients at and beside Np. In our tests it moved some heavy elements' by next to nothing, and Bi's in Bi₂Se₃ by over half.", "The gradients are those of the magnetic state, whose order, uneven filling of the orbitals or slight distortion can give a site a gradient or an asymmetry that the structure's symmetry forbids.", "The remaining notes are on the crystal's structure and ground state.", "A partly filled 5f shell has several states in r²SCAN, and a calculation can end in one that is up to 0.1 eV per atom above the lowest, with another gap and another ranking of the magnetic orders.", "The ground state's moments on neptunium are the spins alone, without the orbital moments that spin–orbit coupling brings. The real moments on neptunium, and their order, may be quite different, or they may vanish.", "r²SCAN puts the filled 5f levels of neptunium too high and the empty ones too low, so the real gap may be much wider than r²SCAN's.", "r²SCAN can choose the wrong magnetic order, or give one to a crystal that really has none."], "values": {"sites": {"Np": {"isomer_shift_mm_per_s": -5, "quadrupole_coupling_mm_per_s": null}}}, "structure": {"cell": {"a": 6.343, "b": 11.131, "c": 8.068, "beta": 104.5}, "sites": [["Rb", "4g", 0, 0.1624, 0], ["Cr", "4h", 0, 0.3334, 0.5], ["Np", "2c", 0, 0, 0.5], ["S", "4i", 0.307, 0, 0.3231], ["S", "8j", 0.235, 0.1806, 0.6743]], "relaxed_in": "r²SCAN", "starting_structure": "a calculated one from the Alexandria database"}, "ground_state": {"method": "r²SCAN", "program": "dft", "energy_above_hull_meV_per_atom": 0, "magnetic_order": "antiferromagnetic"}, "notes_on_the_results": {"notes": ["At Np the calculation gives a quadrupole coupling eQVzz of +42.89 mm/s, from Vzz = +21.9 at 58° to its shortest bond (to S) and η = 0.07, with Vzz in 10²¹ V/m².", "No quadrupole coupling is given as a value, since the f shell may be partly filled, and this calculation can't be relied on for which of its orbitals are filled.", "No hyperfine field is given, since at Np it usually comes mostly from the 5f electrons' orbital moment, which needs spin–orbit coupling."]}, "run_times": {"this_property": ["r²SCAN single point with electric field gradients (22 atoms, 80 k-points, spin-polarised, 800 eV cutoff): 12 min on 16 vCPUs (Intel Xeon)."]}}